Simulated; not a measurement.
{"formula": "ZrP5", "space_group": "P2_1/m", "property": "magnetic ground state among collinear orders", "method": {"name": "r²SCAN", "program": "dft", "known_error": "On metals with no moment on V to Ni or in an f shell in our tests, it told rightly whether a magnet has a net moment or is an antiferromagnet in 4 of 7, gave moments to 7 of 18 that have no magnetic order, and made weak magnets' moments several times too large. Its competing phases and elements may have used any of our builds. Put on one zero, their energies agreed within 0.13 meV per atom in nine of ten, but about one magnetic run in fifty ended in another state."}, "notes": ["The moments are spins alone, and a site's is that within a sphere whose radius is about 0.4 of its atom's shortest bond."], "caution": "Some of these results are doubtful; see the notes after them.", "structure": {"cell": {"a": 4.757, "b": 9.08, "c": 5.142, "beta": 101.65}, "sites": [["Zr", "2e", 0.0113, 0.25, 0.1618], ["P", "2e", 0.7483, 0.25, 0.617], ["P", "4f", 0.2736, 0.0266, 0.9091], ["P", "4f", 0.3808, 0.0982, 0.5366]], "relaxed_in": "r²SCAN", "starting_structure": "a calculated one from the Alexandria database"}, "values": {"magnetic_order": "antiferromagnetic", "kind_of_order_is_decided_in_this_method": true, "net_moment_μB_per_formula_unit": 0.0, "site_moments_μB": {"Zr": [0.17, -0.17]}, "list_of_orders": [{"order": "the ground state's order (spins opposed in all of the Zr–Zr pairs at 4.75 Å)", "energy_meV_per_magnetic_atom": -5.9}, {"order": "no moments", "energy_meV_per_magnetic_atom": 0}]}, "ground_state": {"method": "r²SCAN", "program": "dft", "energy_above_hull_meV_per_atom": 82}, "notes_on_the_results": {"notes": ["By their coarse meshes of k-points, the list's energies can be several meV off.", "Spins are opposed in all of the Zr–Zr pairs at 4.76 Å and in all at 4.83 Å. The spins form alternating (120) layers, 3.3 Å apart. Only some starts reach its moments, and DFT often gives such a metal moments that the real one lacks, so this one's may not be real.", "This is the lowest state found from 13 collinear starts. The list's distances and energies, per Zr, are from rougher runs with fewer k-points, on the structure relaxed from parallel spins. With the two compared states relaxed and with the full k-points, this state lies 7.9 meV per Zr below the state without moments."]}}